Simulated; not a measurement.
{"formula": "PbCuHgO4", "space_group": "Imma", "property": "relaxed structure and formation energy", "method": {"name": "r²SCAN+U (U = 3 eV on Cu)", "program": "dft", "known_error": "On oxides, oxysalts and halides of mono- and divalent Cu in our tests, each left out of the fit of its elements' energies, it missed measured formation enthalpies by 0.02 eV per atom on average. Its competing phases and elements may have used any of our builds. Put on one zero, their energies agreed within 0.13 meV per atom in nine of ten, but about one magnetic run in fifty ended in another state."}, "notes": ["A learned potential took the relaxation's first steps, and DFT finished it. No distortion of lower symmetry was looked for, except any that an order of spins or orbitals brings, so the crystal may be unstable against one.", "The values with spin–orbit coupling rest on a further run, with no atom moved and the spins started along c. All the others leave it out. In our tests on four compounds of Pb, formation energies lay 0.12 eV per atom below measured enthalpies on average without the coupling, and 0.03 below with it.", "The hull is built from a list of measured and predicted phases of these elements, in the same method. Most of those were relaxed by a learned potential and then loosely by DFT, which in a few left the potential's cell as it was.", "The energies of the metals with a U, and of O₂, F₂ and Cl₂, each have a shift that is fitted to measured formation enthalpies.", "A label such as O1 counts that element's sites, in the structure's order.", "The formation energy is relative to fcc Pb, Cu's fitted energy, solid Hg and O₂'s fitted energy.", "Our list of phases has no other structure of this formula, so none was compared.", "r²SCAN+U can choose the wrong magnetic order, or give one to a crystal that really has none."], "caution": "Some of these results are doubtful; see the notes after them.", "values": {"formation_energy_eV_per_atom": -0.79, "energy_above_hull_meV_per_atom": 34, "band_gap_eV": 0.0, "states_at_fermi_level_per_eV_per_atom": 0.013, "unenhanced_sommerfeld_coefficient_mJ_per_K2_per_mol_of_atoms": 0.03, "density_g_per_cm3": 9.22, "volume_Å3_per_atom": 13.78, "magnetic_order": "antiferromagnetic", "kind_of_order_is_decided_in_this_method": true, "net_moment_μB_per_formula_unit": 0.0, "formation_energy_with_spin_orbit_eV_per_atom": -0.754, "band_gap_with_spin_orbit_eV": 0.0, "states_at_fermi_level_with_spin_orbit_per_eV_per_atom": 0.01, "dimensions_of_bonding": 3, "is_polar": false, "nearest_neighbours_Å": {"Cu–O": 1.99, "Pb–O": 2.17, "Hg–O": 2.23}, "neighbours": {"Pb": "6 O (4 at 2.17 and 2 at 2.23 Å) [PbO₆ octahedron, angles 82 to 98°]", "Cu": "6 O (4 at 1.99 and 2 at 2.54 Å) [CuO₆ octahedron, uneven bonds, angles 81 to 99°]", "Hg": "4 O (2 at 2.23 and 2 at 2.26 Å) [HgO₄, with angles of 86, 110 and 124°]", "O1": "2 Cu at 1.99 Å (96° apart), 1 Pb at 2.23 Å and 1 Hg at 2.23 Å", "O2": "2 Pb at 2.17 Å, 1 Hg at 2.26 Å and 1 Cu at 2.54 Å"}, "shortest_distances_of_other_pairs_Å": {"Cu–Cu": 2.97, "Pb–Pb": 3.27, "Pb–Cu": 3.32, "Hg–Hg": 3.35, "Pb–Hg": 3.65, "Cu–Hg": 3.68}, "lowest_mixture_of_other_formulas": [{"formula": "PbO2", "space_group": "P4_2/mnm", "share_of_atoms": 0.429, "formation_energy_eV_per_atom": -1.063, "structure_is_from": "the Materials Project"}, {"formula": "CuO", "space_group": "C2/c", "share_of_atoms": 0.286, "formation_energy_eV_per_atom": -0.813, "structure_is_from": "the Materials Project"}, {"formula": "HgO", "space_group": "Pnma", "share_of_atoms": 0.286, "formation_energy_eV_per_atom": -0.477, "structure_is_from": "the Materials Project"}], "energy_above_that_mixture_meV_per_atom": 34}, "structure": {"cell": {"a": 5.932, "b": 6.544, "c": 9.938}, "sites": [["Pb", "4a", 0, 0, 0], ["Cu", "4c", 0.25, 0.25, 0.25], ["Hg", "4e", 0, 0.25, 0.6716], ["O", "8h", 0, 0.0508, 0.2222], ["O", "8i", 0.2395, 0.25, 0.9945]], "relaxed_in": "r²SCAN+U (U = 3 eV on Cu)", "before_relaxation": {"source": "a calculated one from the Alexandria database", "space_group": "Imma", "cell": {"a": 5.961, "b": 6.633, "c": 10.289}, "sites": [["Pb", "4a", 0, 0, 0], ["Cu", "4c", 0.25, 0.25, 0.25], ["Hg", "4e", 0, 0.25, 0.672], ["O", "8h", 0, 0.0568, 0.2217], ["O", "8i", 0.2414, 0.25, 0.9916]]}}, "notes_on_the_results": {"notes": ["The states at the Fermi level are averaged over about 0.1 eV. The mesh of k-points doesn't resolve so few, so they and the Sommerfeld coefficient are only rough.", "Through its 6 O, Pb shares edges with 2 Pb and 4 Cu, and corners with 6 Hg. Through its 6 O, Cu shares edges with 4 Pb and 2 Cu, and corners with 6 Hg. Through its 4 O, Hg shares corners with 6 Pb and 6 Cu.", "Occupations of the d shells' natural orbitals, out of 1 for each spin, with U = 3 eV on Cu: Cu, majority 1.00 × 3, 0.99 × 2 and minority 1.00 × 2, 0.99, 0.98, 0.34.", "The electrons with a U may settle in several states, and this is the lowest that a search found in this cell.", "Any gap is under 0.05 eV, as the valence and conduction bands touch or nearly do. They are at most 0.01 eV apart.", "With spin–orbit coupling it has no gap, as the valence and conduction bands touch. Without it there is none, as they touch.", "The crystal comes out as a metal with its U, which suits insulators: a U favours moments, and an order of charges or orbitals that would open a gap can be missed."]}, "run_times": {"relaxation_and_ground_state": ["The learned potential PET-MAD, first guess at the structure, which DFT may not use (14 atoms): 12 s on 4 vCPUs (AMD EPYC).", "r²SCAN+U single point, 7 runs: from 17 s (14 atoms, 48 k-points, spin-polarised) to 48 s (14 atoms, 180 k-points, spin-polarised, light settings) on 4 vCPUs (Intel Xeon), summing to 3.9 min.", "r²SCAN+U single point, 15 runs (spin-polarised): from 9 s (14 atoms, 6×6×6 k-mesh, light settings) to 2.2 min (28 atoms, 288 k-points) on 16 vCPUs, summing to 10 min.", "r²SCAN+U search for the lowest filling of the orbitals, 2 runs (spin-polarised, light settings): 81 s (28 atoms, 8 k-points) and 1.7 min (14 atoms, 16 k-points) on 4 vCPUs (Intel Xeon).", "r²SCAN+U relaxation, 2 runs (spin-polarised): 40 s (14 atoms, 240 k-points, 6 steps) and 84 s (28 atoms, 120 k-points, 5 steps) on 16 vCPUs (Intel Xeon).", "r²SCAN+U single point with band energies, 2 runs (28 atoms, 288 k-points, spin-polarised): 4.5 min (bands at 27 k-points) and 7.0 min (bands at 202 k-points) on 16 vCPUs (Intel Xeon).", "r²SCAN+U single point with density of states (28 atoms, 63 k-points, 504-point k-mesh for the density of states, spin-polarised): 4.5 min on 16 vCPUs (Intel Xeon).", "r²SCAN+U+SOC single point with density of states (28 atoms, 63 k-points, 504-point k-mesh for the density of states): 45 min on 16 vCPUs (Intel Xeon).", "r²SCAN+U+SOC single point with band energies (28 atoms, 63 k-points, bands at 12 k-points): 2.4 min on 16 vCPUs (Intel Xeon).", "Together these used 21 vCPU-hours."]}}